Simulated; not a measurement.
{"formula": "Ti6CO3N2", "space_group": "C2/m", "property": "Bader charges", "method": {"name": "r²SCAN, with Bader's analysis of the density", "program": "our DFT code", "known_error": "In our tests on over 100 crystals, our DFT code's and VASP's mean charges of an element differed by 0.01 e in the median, and by about 0.3 e at most, in perchlorates, where our DFT code's match a calculation with all the electrons."}, "notes": ["A Bader charge is not an oxidation state: in a salt it's usually smaller, and in an alloy it also counts how the atoms share the space.", "Our own script averages the atoms' charges, and gives any maximum of the density on a bond between two like atoms of a non-metal or metalloid to those atoms.", "Electrons between the atoms, as in an electride, count as an atom's unless the density has a maximum there."], "structure": {"cell": {"a": 13.226, "b": 3.01, "c": 6.073, "beta": 103.87}, "sites": [["Ti", "4i", 0.1602, 0, 0.0968], ["Ti", "4i", 0.1731, 0, 0.5674], ["Ti", "4i", 0.4949, 0, 0.7634], ["C", "2a", 0, 0, 0], ["O", "2c", 0, 0, 0.5], ["O", "4i", 0.3332, 0, 0.168], ["N", "4i", 0.3337, 0, 0.6675]], "relaxed_in": "r²SCAN", "starting_structure": "a calculated one from the Alexandria database"}, "values": {"mean_charges_e": {"Ti": 1.72, "C": -2.06, "O": -1.47, "N": -1.91}, "mean_basin_volumes_Å3": {"Ti": 8.2, "C": 11.9, "O": 11.4, "N": 11.0}}, "ground_state": {"method": "r²SCAN", "program": "our DFT code", "energy_above_hull_meV_per_atom": 25, "magnetic_order": "none"}, "run_times": {"this_property": ["Our DFT code, r²SCAN single point with Bader charges (12 atoms, 756 k-points): 15 s on 16 vCPUs (AMD EPYC)."]}}